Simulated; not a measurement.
{"material": "amorphous SiO₂/largely crystalline HfO₂ with an oxide layer of 75% Rb and 25% U", "family": "dipole layers between amorphous silica and largely crystalline hafnia", "design": {"dopant": "Rb", "codopant": "U", "share": 25}, "added_cations_1e14_per_cm2": {"Rb": 5.44, "U": 1.81}, "method": "Learned potentials made this structure. NEP89 quenched the two films, and PET-MAD relaxed them, and then, with every mass set to 25 u, melted the middle of the stack at 5000 K, held it at 3200 K for 4.5 ps, cooled it to 1400 K in 9 ps and then to 100 K, and relaxed it. r²SCAN at 500 eV (PAW, Γ point, dipole correction) then relaxed it for up to 12 steps, towards 0.12 eV/Å. Atoms tagged 0 stayed where the potentials put them, and those tagged 2 moved as one body. The undoped stacks' and crystalline oxides' values were calculated beforehand in the DFT code, with the same PAW files. A threshold shift is the vacuum step of a blank, which is the same stack with a layer of HfO₂, less this stack's.", "check_against_measurements": "This method missed its check: for six elements, differences between mean shifts were 0.32 V off, where 0.25 was allowed and predicting no change gives 0.44. That supports a large change's direction, and not its size. The other quantities are unchecked. No measured shift was compared for Rb. No measured shift was compared for U.", "limits": "There is no silicon channel, gate metal or fixed charge, and the layer was put at the interface by hand. The potentials have no explicit long-range electrostatics. PET-MAD's energies favour large dipoles more than r²SCAN's do, so it probably exaggerates differences between layers. The slab's free faces can set its gap. The melt's height is fixed by an assumed volume for each oxide, which the added thickness mostly repeats.", "note": "This is one small glass. Its step scatters from glass to glass by 0.6 to 1.2 V, depending on the layer, so only the mean of many is a prediction. A state's shares are as the DFT code divides it among the atoms, and another division would give other shares.", "zero_of_the_shifts": "The blank only adds HfO₂ to HfO₂, which should shift nothing, yet its vacuum step lies 0.26 ± 0.05 V from that of the stack with no layer, for an unknown cause. So the zero of these shifts is unsure by about that much, and those from the blank were mostly more negative than the measured ones.", "threshold_shift_of_all_cells_V": {"mean": -1.321, "standard_error": 0.109, "cells": 113, "mean_from_the_stack_with_no_layer": -1.048}, "r2SCAN": {"vacuum_step_hafnia_less_silica_eV": -0.364, "slab_gap_eV": 1.902, "highest_filled_state_shares": {"O": 0.8, "Si": 0.01, "Hf": 0.0, "Rb": 0.01, "U": 0.18}, "lowest_empty_state_shares": {"O": 0.13, "Si": 0.0, "Hf": 0.01, "Rb": 0.0, "U": 0.86}, "threshold_shift_V": -1.28, "largest_force_left_eV_per_angstrom": 0.072, "dopants": {"Rb": {"effective_coordination_number": 6.18, "oxygen_bond_angstrom": 2.911, "share_of_its_oxygens_on_Si": 0.71, "share_of_its_oxygens_on_Hf": 0.32}, "U": {"effective_coordination_number": 5.05, "oxygen_bond_angstrom": 2.046, "share_of_its_oxygens_on_Si": 0.31, "share_of_its_oxygens_on_Hf": 0.46}}, "Si_O_Si_bridges": 43, "oxygens_on_one_Si": 10, "O_O_bonds": 0}, "structure_from_the_learned_potentials": {"cell_angstrom": [10.5, 10.5, 29.0], "elements": "O Si Si O O Si Si O O Si O O Si O O O O O Si O O O O O O O O O Si O O Si O O O Si Si O O O Si O O O Si O O Si O O Si Si Si O Si O O O O Si O O Si Si Si O Si Si O O O O O O Hf O Hf Hf O O O O Hf Hf O Hf O O O O O O Hf Hf O O Hf Hf O O Hf O O Hf Hf O O O O Hf Hf O O Hf O O Hf O O O O O Hf O O Hf O Hf O Hf O O O O Hf O O O Hf O O O O Hf O Rb Rb O Rb U U O O O O Rb Rb O O Rb O", "tags": "01110100000101101000111101010101000000001111011110100011100101011101100111221122212122111222121122112212222111121121112212121211122222121122112111111111111111111", "positions_angstrom": [[0.079, 10.281, 7.424], [6.196, 3.095, 14.389], [6.908, 5.634, 10.683], [0.768, 3.354, 9.532], [1.404, 2.57, 7.22], [7.148, 3.179, 8.846], [5.028, 10.358, 6.788], [2.867, 2.865, 5.11], [10.083, 4.404, 7.443], [9.795, 4.608, 5.832], [2.537, 8.238, 8.192], [8.698, 3.212, 9.213], [1.362, 2.436, 5.598], [9.008, 8.644, 11.433], [4.701, 0.855, 10.878], [9.0, 10.304, 5.264], [7.246, 7.146, 10.093], [5.268, 10.115, 8.367], [1.043, 3.939, 8.02], [8.203, 4.44, 5.481], [8.636, 9.171, 8.915], [5.476, 5.703, 11.467], [0.095, 3.356, 14.282], [0.67, 8.92, 9.899], [4.459, 1.349, 6.484], [0.555, 10.146, 12.345], [0.972, 0.906, 5.208], [2.938, 5.894, 11.77], [0.024, 10.211, 5.786], [9.612, 2.637, 11.659], [4.045, 9.175, 6.255], [4.348, 2.092, 12.061], [6.815, 3.069, 7.264], [0.403, 8.743, 5.265], [2.076, 5.134, 7.625], [9.358, 0.05, 8.476], [3.682, 5.298, 7.847], [0.218, 3.483, 5.071], [10.279, 6.094, 5.382], [7.656, 1.917, 5.145], [4.082, 5.038, 10.986], [0.952, 7.584, 12.116], [8.04, 5.125, 11.677], [3.95, 3.433, 11.165], [0.621, 7.326, 6.005], [3.918, 5.383, 9.412], [5.667, 2.596, 12.902], [5.817, 0.395, 9.778], [6.733, 9.764, 10.538], [2.228, 7.192, 5.794], [0.151, 8.895, 11.513], [4.264, 2.882, 5.956], [7.805, 0.562, 6.01], [8.265, 0.832, 7.555], [4.342, 1.99, 16.533], [6.536, 1.802, 9.464], [6.599, 4.582, 9.446], [6.435, 10.212, 6.005], [4.238, 3.925, 7.213], [1.357, 6.165, 11.424], [4.31, 6.599, 7.093], [1.218, 6.411, 9.805], [3.308, 7.849, 6.803], [9.883, 2.603, 10.097], [1.129, 7.734, 8.881], [9.925, 1.0, 9.648], [7.058, 3.302, 5.693], [7.889, 8.619, 10.254], [0.493, 4.99, 11.977], [5.545, 3.432, 5.076], [0.199, 7.421, 7.589], [5.746, 4.568, 14.926], [7.101, 3.654, 20.176], [4.694, 5.298, 18.274], [4.221, 3.671, 22.403], [0.34, 3.674, 23.877], [5.976, 8.923, 19.817], [3.38, 7.202, 18.42], [5.637, 5.426, 21.92], [3.107, 5.421, 22.115], [2.781, 0.17, 23.926], [7.419, 2.003, 18.277], [6.885, 1.92, 23.503], [0.638, 5.501, 19.765], [8.358, 5.422, 22.115], [6.886, 8.92, 23.504], [2.124, 5.464, 18.173], [4.633, 8.98, 18.367], [8.499, 0.191, 16.446], [8.03, 7.17, 23.927], [5.59, 3.674, 23.875], [5.634, 1.924, 21.918], [3.208, 3.742, 18.569], [1.636, 8.919, 23.505], [7.168, 5.074, 18.074], [9.761, 3.689, 20.298], [1.636, 5.42, 23.506], [4.223, 7.172, 22.404], [9.844, 8.712, 18.175], [9.768, 7.157, 20.258], [1.636, 1.92, 23.503], [0.34, 0.174, 23.877], [2.247, 1.913, 18.448], [9.473, 3.671, 22.403], [9.472, 7.173, 22.404], [0.339, 7.176, 23.879], [0.385, 1.925, 21.92], [4.241, 6.992, 16.493], [9.648, 0.163, 20.136], [8.396, 7.129, 18.239], [5.946, 5.338, 19.859], [3.108, 8.92, 22.115], [1.833, 7.153, 19.99], [5.806, 5.767, 16.518], [8.031, 0.17, 23.926], [1.742, 3.756, 20.037], [8.559, 3.656, 18.694], [4.502, 3.649, 20.242], [2.781, 7.168, 23.928], [3.107, 1.923, 22.114], [2.125, 8.854, 18.157], [8.358, 8.922, 22.115], [3.212, 0.058, 18.561], [2.782, 3.67, 23.929], [1.666, 0.072, 19.988], [9.472, 0.172, 22.402], [7.009, 0.194, 20.032], [5.974, 1.912, 19.824], [9.96, 2.076, 18.261], [4.221, 0.172, 22.402], [5.589, 0.175, 23.876], [0.387, 5.426, 21.921], [8.358, 1.922, 22.113], [5.589, 7.174, 23.879], [0.662, 8.772, 19.749], [0.386, 8.924, 21.919], [9.718, 5.421, 18.262], [7.062, 7.075, 19.792], [6.886, 5.42, 23.505], [5.636, 8.924, 21.92], [4.536, 7.117, 20.199], [4.809, 2.027, 18.146], [8.032, 3.67, 23.928], [0.752, 1.954, 19.824], [3.608, 0.543, 16.518], [8.536, 0.535, 13.224], [3.287, 9.227, 12.766], [3.252, 1.426, 12.942], [5.882, 9.413, 15.893], [8.663, 0.185, 18.288], [9.332, 4.251, 13.188], [7.299, 7.056, 16.532], [4.461, 0.265, 20.231], [9.233, 5.766, 14.268], [5.577, 1.995, 15.473], [2.264, 0.768, 9.438], [1.354, 1.078, 14.816], [3.459, 3.346, 16.5], [7.787, 3.0, 14.297], [1.791, 5.38, 15.285], [7.343, 9.01, 18.259]]}, "structure_after_r2SCAN": {"cell_angstrom": [10.5, 10.5, 29.0], "elements": "O Si Si O O Si Si O O Si O O Si O O O O O Si O O O O O O O O O Si O O Si O O O Si Si O O O Si O O O Si O O Si O O Si Si Si O Si O O O O Si O O Si Si Si O Si Si O O O O O O Hf O Hf Hf O O O O Hf Hf O Hf O O O O O O Hf Hf O O Hf Hf O O Hf O O Hf Hf O O O O Hf Hf O O Hf O O Hf O O O O O Hf O O Hf O Hf O Hf O O O O Hf O O O Hf O O O O Hf O Rb Rb O Rb U U O O O O Rb Rb O O Rb O", "tags": "01110100000101101000111101010101000000001111011110100011100101011101100111221122212122111222121122112212222111121121112212121211122222121122112111111111111111111", "positions_angstrom": [[0.079, 10.281, 7.424], [6.247, 2.813, 14.047], [6.947, 5.651, 10.627], [0.767, 3.35, 9.521], [1.404, 2.57, 7.22], [7.144, 3.172, 8.845], [5.028, 10.358, 6.788], [2.867, 2.865, 5.11], [10.083, 4.404, 7.443], [9.795, 4.608, 5.832], [2.537, 8.238, 8.192], [8.692, 3.182, 9.216], [1.362, 2.436, 5.598], [9.003, 8.612, 11.395], [4.586, 0.813, 10.753], [9.0, 10.304, 5.264], [7.209, 7.175, 10.032], [5.268, 10.115, 8.367], [1.043, 3.939, 8.02], [8.203, 4.44, 5.481], [8.626, 9.17, 8.886], [5.54, 5.683, 11.455], [0.049, 3.439, 14.344], [0.648, 8.903, 9.879], [4.459, 1.349, 6.484], [0.539, 10.136, 12.309], [0.972, 0.906, 5.208], [3.013, 5.952, 11.736], [0.024, 10.211, 5.786], [9.673, 2.632, 11.66], [4.045, 9.175, 6.255], [4.351, 2.029, 11.934], [6.815, 3.069, 7.264], [0.403, 8.743, 5.265], [2.076, 5.134, 7.625], [9.358, 0.05, 8.476], [3.682, 5.298, 7.847], [0.218, 3.483, 5.071], [10.279, 6.094, 5.382], [7.656, 1.917, 5.145], [4.135, 5.051, 10.971], [0.95, 7.571, 12.092], [8.14, 5.181, 11.55], [3.975, 3.452, 11.153], [0.621, 7.326, 6.005], [3.949, 5.389, 9.401], [5.853, 2.304, 12.536], [5.794, 0.392, 9.756], [6.746, 9.798, 10.529], [2.228, 7.192, 5.794], [0.148, 8.873, 11.492], [4.264, 2.882, 5.956], [7.805, 0.562, 6.01], [8.265, 0.832, 7.555], [4.382, 1.49, 15.984], [6.496, 1.813, 9.458], [6.614, 4.598, 9.399], [6.435, 10.212, 6.005], [4.238, 3.925, 7.213], [1.414, 6.167, 11.412], [4.31, 6.599, 7.093], [1.239, 6.4, 9.795], [3.308, 7.849, 6.803], [9.89, 2.596, 10.098], [1.133, 7.724, 8.876], [9.912, 0.988, 9.656], [7.058, 3.302, 5.693], [7.877, 8.629, 10.223], [0.661, 4.933, 11.998], [5.545, 3.432, 5.076], [0.199, 7.421, 7.589], [5.551, 4.222, 14.438], [7.167, 3.179, 19.609], [4.699, 4.851, 17.731], [4.294, 3.187, 21.827], [0.412, 3.19, 23.302], [6.021, 8.443, 19.247], [3.4, 6.739, 17.883], [5.71, 4.942, 21.344], [3.18, 4.936, 21.539], [2.854, -0.315, 23.35], [7.43, 1.531, 17.697], [6.958, 1.436, 22.928], [0.684, 5.022, 19.183], [8.431, 4.937, 21.54], [6.959, 8.435, 22.928], [2.151, 4.984, 17.606], [4.679, 8.511, 17.806], [8.596, -0.259, 15.879], [8.103, 6.685, 23.351], [5.663, 3.19, 23.299], [5.707, 1.44, 21.342], [3.23, 3.266, 18.013], [1.709, 8.434, 22.929], [7.168, 4.564, 17.493], [9.816, 3.191, 19.703], [1.709, 4.936, 22.93], [4.295, 6.687, 21.829], [9.879, 8.282, 17.612], [9.83, 6.694, 19.671], [1.708, 1.436, 22.928], [0.413, -0.311, 23.301], [2.245, 1.424, 17.846], [9.546, 3.187, 21.828], [9.545, 6.688, 21.828], [0.412, 6.691, 23.304], [0.458, 1.44, 21.344], [4.268, 6.589, 15.962], [9.77, -0.307, 19.576], [8.479, 6.68, 17.662], [5.999, 4.859, 19.289], [3.181, 8.436, 21.54], [1.882, 6.684, 19.424], [5.825, 5.376, 16.024], [8.104, -0.315, 23.35], [1.792, 3.266, 19.47], [8.594, 3.185, 18.104], [4.566, 3.154, 19.652], [2.853, 6.683, 23.352], [3.18, 1.438, 21.538], [2.163, 8.404, 17.596], [8.43, 8.437, 21.539], [3.281, -0.406, 18.013], [2.855, 3.186, 23.353], [1.777, -0.396, 19.454], [9.544, -0.313, 21.826], [7.112, -0.276, 19.452], [6.026, 1.442, 19.262], [9.983, 1.567, 17.67], [4.294, -0.313, 21.827], [5.662, -0.309, 23.3], [0.46, 4.941, 21.345], [8.431, 1.438, 21.538], [5.662, 6.69, 23.303], [0.717, 8.325, 19.187], [0.459, 8.44, 21.344], [9.728, 4.953, 17.713], [7.115, 6.597, 19.184], [6.959, 4.936, 22.929], [5.709, 8.44, 21.345], [4.601, 6.653, 19.634], [4.805, 1.464, 17.607], [8.105, 3.186, 23.352], [0.786, 1.458, 19.254], [3.661, 0.04, 15.901], [8.492, 0.476, 13.064], [3.043, 9.295, 13.309], [3.274, 1.515, 12.933], [6.041, 8.922, 15.285], [8.664, -0.278, 17.742], [9.381, 4.297, 13.132], [7.339, 6.613, 16.0], [4.559, -0.225, 19.666], [9.334, 5.868, 14.092], [5.697, 1.603, 15.036], [2.198, 0.716, 9.485], [1.113, 1.122, 14.879], [3.479, 2.825, 15.969], [7.827, 2.945, 14.136], [2.403, 4.87, 14.507], [7.371, 8.562, 17.677]]}, "run_times": ["melt and quench of 2 cells with the learned potential PET-MAD, 64 runs (161 atoms): 2,244 to 7,553 s each on 4 vCPUs (AMD EPYC, Intel Xeon).", "r²SCAN relaxation, 122 runs (161 atoms): 326 to 2,683 s each on 16 vCPUs (AMD EPYC, Intel Xeon).", "HSE06 single point, 2 runs (161 atoms): 611 to 837 s each on 16 vCPUs (AMD EPYC)."]}